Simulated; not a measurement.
{"subject": "Diffusion of B along the coincidence interface of Ir(111) with N-terminated wurtzite AlN(000-1)", "series": ["Solutes and the host's own atoms diffusing along the coincidence interface of Ir(111) with N-terminated wurtzite AlN(000-1), in which the moving element changes", "Diffusion of B along interfaces of Ir (fcc), in which the liner or cap changes"], "method": "Plane-wave PAW r²SCAN, at a cutoff of 570 eV, with no spin–orbit coupling, zero-point energy, tunnelling or entropy. The periodic cell has 141 sites and one defect, 9.4 Å from its images. Its size is fixed, as are the atoms at its second interface, 13.2 Å away through the Ir and 10.3 Å on the other side. The perfect crystal's cell has 108 sites, and meshes that are about as dense. A learned potential proposed the defect's forms and the hops between them, some of several atoms at once, from 4.5 Å into the Ir, where heights are negative, to 1.0 Å beyond the interface. The guest wasn't tried on the sites of the AlN or inside that, where it may lie lower. An optimiser of ours then relaxed on r²SCAN's forces the forms that might be lowest, and the forms and saddles of the lowest routes, aiming at 0.03 eV/Å, on 6 k-points and with a Gaussian smearing of 0.25 eV. Those runs had no spin. For some lesser hop it found only a path that stays under the route's top, and no saddle. Hops in which atoms pass from site to site in a ring round the cell were left out. Each relaxed hop was traced from end to end, in steps that move no atom by more than about 1 Å, so a short one may have no points but its ends and its top. No frequencies were calculated. Each energy is a single point on 31 k-points, with a search for lower electronic states, extrapolated from a smearing of 0.15 eV. There the program solves a few k-points and interpolates to the rest, and the search's trials take a coarser mesh. The other methods are such single points on r²SCAN's deciding structures, on 31 k-points, scaled to their own volume of Ir: PBEsol (480 eV, lengths × 0.9959) and RPBE (480 eV, lengths × 1.011). Lengths, charges and moments are r²SCAN's. A route is a chain of hops that carries B on without end, at least partly along the named direction, and its migration barrier is its highest point over that defect's lowest form. Each activation energy counts from the lowest state in its own cell, so where the interface binds the mover it can have a higher one than the crystal and still carry more. An activation energy adds the cost of forming that defect from the lowest state of B in the same cell, with the host's atoms taken from or given to the perfect crystal. B was made to travel only as an interstitial.", "known_errors": "In random cases without a gap, a second search, twice as hard and on another potential, changed the easiest direction's value by 0.03 eV on average (2% of the mean value), and by over 0.1 eV in 4 of 32, and the other direction's by 0.02 eV on average (1% of the mean value), and by over 0.1 eV in 3 of 32. In tests, mostly of metals' grain boundaries, a new search in a cell of about twice the area changed the easiest direction's value by 0.15 eV on average (8% of the mean value), and by over 0.1 eV in 7 of 12, and the other direction's by 0.13 eV on average (6% of the mean value), and by over 0.1 eV in 3 of 11. One ordered boundary or interface at 0 K isn't a real one, which is more disordered and has many routes.", "lab_check": "This sort missed its lab check, of activation energies along wires' interfaces. Differences between liners or caps were off by 0.39 eV, or 128% of their measured size. Real liners and caps are often amorphous, and ours are crystals.", "clean_interface": {"method": "r²SCAN", "surface_cells_of_wire_and_partner": [4, 3], "angle_between_their_shortest_lattice_vectors_deg": 30.0, "wire_strain_percent": 0, "partner_principal_strains_percent": [1.0, 1.0], "wire_thickness_A": 13.2, "partner_thickness_A": 10.2, "wire_atoms_in_a_full_layer": 12, "wire_atoms_added_at_the_interface": -3, "wires_outer_layers": [{"atoms": 9, "spacing_from_the_partners_first_layer_A": 2.0}], "pairs_across_the_interface": {"Ir-Al": {"shortest_A": 3.0, "within_3.14_A": {"pairs_per_nm2": 23.4, "mean_A": 3.01}}, "Ir-N": {"shortest_A": 2.09, "within_2.54_A": {"pairs_per_nm2": 11.7, "mean_A": 2.09}}}, "work_of_parting_one_layer_within_the_wire_J_m2": 5.05, "found_by": "learned potentials' searches over translations and the number of the wire's atoms, with the lowest forms relaxed in r²SCAN. The orientation and termination were chosen, and the interface was kept sharp."}, "in_the_perfect_crystal": [{"defect": "B on a site", "searched": {"PET-MAD": {"starts": 5, "forms": 1}, "r²SCAN": {"forms": 1}}, "forms": [{"form": "A", "B": {"neighbours_A": {"Ir": [2.04, 2.04, 2.04, 2.05, 2.47]}, "next_atom_beyond_those_A": 3.06, "Voronoi_volume_A3": 12.5, "from_the_nearest_Ir_site_A": 1.39, "Bader_charge_e": 0.48}, "over_the_lowest_form_eV": {"r²SCAN": 0.0}}], "lowest_form_over_the_lowest_state_of_B_here_eV": {"r²SCAN": 0.61, "PBEsol": 0.79, "RPBE": 0.68}}, {"defect": "B as an interstitial", "searched": {"PET-MAD": {"starts": 23, "forms": 2, "paths": 8}, "r²SCAN": {"forms": 2, "paths": 1}}, "forms": [{"form": "A", "B": {"neighbours_A": {"Ir": [2.05, 2.05, 2.05, 2.05, 2.05, 2.05]}, "next_atom_beyond_those_A": 3.36, "Voronoi_volume_A3": 8.7, "Bader_charge_e": 0.39}, "over_the_lowest_form_eV": {"r²SCAN": 0.0}}, {"form": "B", "B": {"neighbours_A": {"Ir": [1.92, 1.93, 1.93, 1.93]}, "next_atom_beyond_those_A": 3.2, "Voronoi_volume_A3": 10.5, "Bader_charge_e": 1.04}, "over_the_lowest_form_eV": {"r²SCAN": 2.33}}], "lowest_form_over_the_lowest_state_of_B_here_eV": {"r²SCAN": 0.0, "PBEsol": 0.0, "RPBE": 0.0}, "main_hops": [{"hop": 1, "between_forms": ["A", "B"], "atoms_that_move_A": [["B", 1.66]], "B_at_the_top": {"neighbours_A": {"Ir": [1.89, 1.89, 1.89, 2.1]}, "next_atom_beyond_those_A": 2.86, "Voronoi_volume_A3": 10.2, "Bader_charge_e": 1.07}, "top_over_its_two_ends_eV": {"r²SCAN": [2.4, 0.07]}, "top_over_the_lowest_form_eV": {"r²SCAN": 2.4}}], "lowest_route_in_any_direction": {"hops_in_a_repeat": 2, "repeat_A": 2.72, "highest_hop": 1, "migration_barrier_eV": {"r²SCAN": 2.4, "PBEsol": 2.5, "RPBE": 2.26}}}], "at_the_interface": [{"defect": "B on a site", "searched": {"PET-MAD": {"starts": 15, "forms": 3}, "r²SCAN": {"forms": 1}}, "forms": [{"form": "A", "B": {"height_A": -0.61, "neighbours_A": {"N": [1.46]}, "next_atom_beyond_those_A": 2.07, "Voronoi_volume_A3": 14.0, "from_the_nearest_Ir_site_A": 1.1, "Bader_charge_e": 1.16}, "over_the_lowest_form_eV": {"r²SCAN": 0.0}}], "lowest_form_over_the_lowest_state_of_B_here_eV": {"r²SCAN": 0.11, "PBEsol": 0.25, "RPBE": 0.05}}, {"defect": "B as an interstitial", "searched": {"PET-MAD": {"starts": 75, "forms": 19, "paths": 119}, "r²SCAN": {"forms": 5, "paths": 3, "further_tops_looked_at": 4}}, "forms": [{"form": "A", "B": {"height_A": -1.39, "neighbours_A": {"Ir": [2.04, 2.05, 2.06, 2.15]}, "next_atom_beyond_those_A": 2.58, "Voronoi_volume_A3": 12.3, "Bader_charge_e": 0.56}, "over_the_lowest_form_eV": {"r²SCAN": 0.0}}, {"form": "B", "B": {"height_A": -1.99, "neighbours_A": {"Ir": [2.03, 2.03, 2.03, 2.08, 2.08, 2.08]}, "next_atom_beyond_those_A": 3.36, "Voronoi_volume_A3": 8.7, "Bader_charge_e": 0.37}, "over_the_lowest_form_eV": {"r²SCAN": 0.46}}, {"form": "C", "B": {"height_A": -1.55, "neighbours_A": {"Ir": [1.97, 2.04, 2.12, 2.18, 2.22]}, "next_atom_beyond_those_A": 2.76, "Voronoi_volume_A3": 11.6, "Bader_charge_e": 0.52}, "atoms_between_sites": ["B", "Ir"], "host_atoms_well_off_their_sites": 1, "over_the_lowest_form_eV": {"r²SCAN": 0.47}}], "lowest_form_over_the_lowest_state_of_B_here_eV": {"r²SCAN": 0.0, "PBEsol": 0.0, "RPBE": 0.0}, "main_hops": [{"hop": 1, "between_forms": ["C", "B"], "atoms_that_move_A": [["Ir", 0.98]], "Ir_at_the_top": {"height_A": -0.89, "neighbours_A": {"B": [2.02], "N": [2.03]}, "next_atom_beyond_those_A": 2.54, "Voronoi_volume_A3": 15.5, "Bader_charge_e": 0.06}, "top_over_its_two_ends_eV": {"r²SCAN": [0.21, 0.22]}, "top_over_the_lowest_form_eV": {"r²SCAN": 0.68}}, {"hop": 2, "between_forms": ["C", "B"], "atoms_that_move_A": [["Ir", 0.99]], "Ir_at_the_top": {"height_A": -0.89, "neighbours_A": {"B": [2.02], "N": [2.03]}, "next_atom_beyond_those_A": 2.54, "Voronoi_volume_A3": 15.5, "Bader_charge_e": 0.06}, "top_over_its_two_ends_eV": {"r²SCAN": [0.21, 0.22]}, "top_over_the_lowest_form_eV": {"r²SCAN": 0.68}}, {"hop": 3, "between_forms": ["A", "C"], "atoms_that_move_A": [["B", 1.84], ["Ir", 0.96]], "B_at_the_top": {"height_A": -1.42, "neighbours_A": {"Ir": [1.93, 2.05, 2.06]}, "next_atom_beyond_those_A": 2.6, "Voronoi_volume_A3": 12.9, "Bader_charge_e": 0.7}, "top_over_its_two_ends_eV": {"r²SCAN": [0.77, 0.29]}, "top_over_the_lowest_form_eV": {"r²SCAN": 0.77}}], "lowest_route_along_[-101]": {"hops_in_a_repeat": 5, "repeat_A": {"[-101]": 2.72, "[1-21]": 4.71}, "highest_hop": 3, "migration_barrier_eV": {"r²SCAN": 0.77, "PBEsol": 0.81, "RPBE": 0.7}}, "lowest_route_along_[1-21]": {"hops_in_a_repeat": 5, "repeat_A": {"[-101]": 2.72, "[1-21]": 4.71}, "highest_hop": 3, "migration_barrier_eV": {"r²SCAN": 0.77, "PBEsol": 0.81, "RPBE": 0.7}}}], "result": {"in the perfect crystal": {"carried_in_r²SCAN_by": "B as an interstitial", "activation_energy_eV": {"r²SCAN": 2.4, "PBEsol": 2.5, "RPBE": 2.26}}, "along [-101]": {"carried_in_r²SCAN_by": "B as an interstitial", "activation_energy_eV": {"r²SCAN": 0.77, "PBEsol": 0.81, "RPBE": 0.7}}, "along [1-21]": {"carried_in_r²SCAN_by": "B as an interstitial", "activation_energy_eV": {"r²SCAN": 0.77, "PBEsol": 0.81, "RPBE": 0.7}}, "segregation_energy_eV_negative_if_bound": {"r²SCAN": -1.36, "PBEsol": -1.44, "RPBE": -1.15}, "easiest_top_over_the_lowest_state_in_the_perfect_crystal_eV": {"r²SCAN": -0.59, "PBEsol": -0.62, "RPBE": -0.44}, "easiest_direction_less_the_perfect_crystal_eV": {"r²SCAN": -1.63, "PBEsol": -1.69, "RPBE": -1.56}, "agreement": "The methods agree on the sign. In r²SCAN, PBEsol and RPBE the activation energy is lower along the interface. They span 0.13 eV, or 8% of the largest.", "with_the_segregation_energy_counted": {"about": "That difference plus the segregation energy is the change in the activation energy of the flux of B, while it's dilute and in equilibrium with the perfect crystal. A strongly bound one soon fills its sites, and then gains less.", "easiest_direction_less_the_perfect_crystal_eV": {"r²SCAN": -2.99, "PBEsol": -3.12, "RPBE": -2.71}, "agreement": "The methods agree on the sign. In r²SCAN, PBEsol and RPBE that flux has a lower activation energy along the interface. They span 0.41 eV, or 13% of the largest."}, "log10_rates": {"about": "The common logarithm of (kT/h) exp(−E/kT), per second, with that activation energy as E. The prefactor is assumed, and entropies and correlation are left out, so it may be off by a few powers of ten.", "at_100_C": {"easiest direction": {"r²SCAN": 2.5, "PBEsol": 2.0, "RPBE": 3.4, "spread": 1.4}, "perfect crystal": {"r²SCAN": -19.5, "PBEsol": -20.9, "RPBE": -17.6, "spread": 3.3}}, "at_400_C": {"easiest direction": {"r²SCAN": 7.4, "PBEsol": 7.1, "RPBE": 7.9, "spread": 0.8}, "perfect crystal": {"r²SCAN": -4.8, "PBEsol": -5.6, "RPBE": -3.8, "spread": 1.8}}}}, "structures": {"of": "B as an interstitial, at the interface, relaxed in r²SCAN", "cell_A": [[8.1561, 4.7089, 0.0], [-8.1561, 4.7089, 0.0], [0.0, 0.0, 23.4527]], "interface_at_z_A": 11.73, "symbols": "Ir Ir Ir Ir N N N Al Al Al Ir Ir Ir Ir N N N Al Al Al Ir Ir Ir Ir N N N Al Al Al Ir Ir Ir Ir Ir Ir Ir Ir Ir Ir Ir Ir Ir Ir Ir Ir N N N Al Al Al N N N Al Al Al N N N Al Al Al Ir Ir Ir Ir Ir Ir Ir Ir Ir Ir Ir Ir Ir Ir Ir Ir Ir Ir Ir N N N Al Al Al N N N Al Al Al N N N Al Al Al Ir Ir Ir Ir Ir Ir Ir Ir Ir Ir Ir Ir Ir Ir Ir Ir Ir Ir Ir N N N Al Al Al N N N Al Al Al N N N Al Al Al Ir Ir Ir B", "lowest_form_A": [[0.44, 2.36, 23.18], [-0.91, 4.7, 23.17], [1.83, 4.71, 23.18], [3.16, 2.33, 23.18], [-0.91, 4.7, 20.17], [4.53, 1.56, 20.08], [1.81, 3.13, 20.09], [0.01, 3.1, 20.73], [2.68, 4.7, 20.73], [2.74, 1.59, 20.73], [-2.28, 7.07, 23.18], [-3.63, 9.41, 23.17], [-0.89, 9.42, 23.18], [0.45, 7.04, 23.18], [-3.63, 9.41, 20.17], [1.81, 6.27, 20.08], [-0.91, 7.84, 20.09], [-2.7, 7.81, 20.73], [-0.04, 9.41, 20.73], [0.02, 6.3, 20.73], [3.16, 7.07, 23.18], [1.81, 9.41, 23.17], [4.55, 9.42, 23.18], [5.88, 7.04, 23.18], [1.81, 9.41, 20.17], [7.25, 6.27, 20.08], [4.53, 7.84, 20.09], [2.73, 7.81, 20.73], [5.4, 9.41, 20.73], [5.45, 6.3, 20.73], [1.82, 1.56, 1.93], [0.44, 3.91, 1.93], [-2.27, 3.93, 1.93], [4.53, 1.56, 1.94], [3.17, 0.76, 4.15], [1.81, 3.13, 4.12], [-0.93, 3.14, 4.15], [0.46, 0.78, 4.15], [1.81, 4.71, 6.34], [3.18, 2.35, 6.35], [0.46, 2.34, 6.34], [-0.92, 4.72, 6.33], [3.18, 3.88, 8.57], [4.53, 1.55, 8.62], [1.8, 1.54, 8.56], [0.46, 3.9, 8.48], [-0.03, 3.14, 12.79], [0.02, 0.04, 12.73], [2.74, 1.55, 12.74], [-0.9, 4.71, 13.29], [4.54, 1.57, 13.3], [1.81, 3.14, 13.22], [-0.91, 4.71, 15.18], [4.53, 1.57, 15.19], [1.82, 3.13, 15.15], [0.0, 3.14, 15.74], [2.72, 4.7, 15.74], [2.71, 1.57, 15.75], [0.0, 3.14, 17.64], [2.73, 4.7, 17.64], [2.71, 1.56, 17.64], [-0.91, 4.7, 18.23], [4.53, 1.56, 18.2], [1.81, 3.14, 18.21], [-0.54, 3.13, 10.74], [0.35, 0.54, 10.73], [3.04, 1.02, 10.73], [-0.9, 6.27, 1.92], [-2.28, 8.62, 1.93], [-4.99, 8.64, 1.93], [1.81, 6.27, 1.94], [0.45, 5.47, 4.14], [-0.91, 7.84, 4.12], [-3.64, 7.85, 4.15], [-2.27, 5.5, 4.13], [-0.91, 9.41, 6.36], [0.45, 7.06, 6.36], [-2.27, 7.06, 6.34], [-3.63, 9.41, 6.36], [0.45, 8.58, 8.59], [1.83, 6.3, 8.59], [-0.96, 6.3, 8.57], [-2.24, 8.65, 8.59], [-2.75, 7.84, 12.74], [-2.7, 4.74, 12.72], [0.02, 6.27, 12.78], [-3.62, 9.42, 13.3], [1.81, 6.29, 13.33], [-0.91, 7.86, 13.2], [-3.62, 9.42, 15.19], [1.81, 6.28, 15.21], [-0.91, 7.85, 15.13], [-2.71, 7.85, 15.74], [0.0, 9.41, 15.74], [-0.01, 6.28, 15.74], [-2.72, 7.85, 17.64], [0.01, 9.41, 17.64], [-0.01, 6.27, 17.64], [-3.62, 9.41, 18.23], [1.81, 6.28, 18.19], [-0.91, 7.84, 18.21], [-3.35, 7.83, 10.74], [-2.39, 5.27, 10.73], [0.28, 5.82, 10.76], [4.54, 6.27, 1.93], [3.16, 8.62, 1.93], [0.45, 8.64, 1.92], [7.25, 6.27, 1.94], [5.89, 5.48, 4.15], [4.53, 7.84, 4.13], [1.8, 7.85, 4.15], [3.18, 5.5, 4.15], [4.54, 9.4, 6.36], [5.89, 7.06, 6.37], [3.18, 7.05, 6.36], [1.81, 9.41, 6.36], [5.91, 8.59, 8.6], [7.24, 6.26, 8.62], [4.51, 6.28, 8.6], [3.2, 8.64, 8.59], [2.69, 7.85, 12.74], [2.74, 4.74, 12.82], [5.45, 6.24, 12.71], [1.82, 9.42, 13.28], [7.25, 6.28, 13.3], [4.54, 7.85, 13.18], [1.81, 9.42, 15.17], [7.25, 6.28, 15.19], [4.53, 7.85, 15.12], [2.73, 7.86, 15.74], [5.44, 9.41, 15.74], [5.43, 6.28, 15.74], [2.72, 7.86, 17.64], [5.44, 9.41, 17.64], [5.43, 6.27, 17.64], [1.81, 9.41, 18.23], [7.25, 6.28, 18.2], [4.53, 7.85, 18.21], [2.08, 7.86, 10.74], [2.98, 5.22, 10.79], [5.79, 5.67, 10.73], [1.32, 4.12, 10.34]], "top_of_the_easiest_route_A": [[0.44, 2.36, 23.18], [-0.91, 4.7, 23.17], [1.83, 4.71, 23.18], [3.16, 2.33, 23.18], [-0.91, 4.7, 20.17], [4.53, 1.56, 20.08], [1.81, 3.13, 20.09], [0.01, 3.1, 20.73], [2.68, 4.7, 20.73], [2.74, 1.59, 20.73], [-2.28, 7.07, 23.18], [-3.63, 9.41, 23.17], [-0.89, 9.42, 23.18], [0.45, 7.04, 23.18], [-3.63, 9.41, 20.17], [1.81, 6.27, 20.08], [-0.91, 7.84, 20.09], [-2.7, 7.81, 20.73], [-0.04, 9.41, 20.73], [0.02, 6.3, 20.73], [3.16, 7.07, 23.18], [1.81, 9.41, 23.17], [4.55, 9.42, 23.18], [5.88, 7.04, 23.18], [1.81, 9.41, 20.17], [7.25, 6.27, 20.08], [4.53, 7.84, 20.09], [2.73, 7.81, 20.73], [5.4, 9.41, 20.73], [5.45, 6.3, 20.73], [1.82, 1.54, 1.92], [0.44, 3.9, 1.93], [-2.27, 3.92, 1.93], [4.53, 1.55, 1.94], [3.18, 0.74, 4.14], [1.82, 3.11, 4.12], [-0.92, 3.11, 4.14], [0.46, 0.76, 4.14], [1.83, 4.67, 6.35], [3.17, 2.32, 6.36], [0.46, 2.29, 6.32], [-0.9, 4.66, 6.33], [3.18, 3.86, 8.58], [4.53, 1.55, 8.6], [1.78, 1.52, 8.57], [0.5, 3.87, 8.49], [-0.04, 3.2, 12.73], [0.01, 0.09, 12.76], [2.74, 1.59, 12.73], [-0.9, 4.78, 13.28], [4.53, 1.61, 13.31], [1.8, 3.18, 13.18], [-0.91, 4.76, 15.18], [4.53, 1.6, 15.2], [1.81, 3.18, 15.12], [0.0, 3.19, 15.74], [2.71, 4.74, 15.74], [2.7, 1.61, 15.74], [-0.0, 3.17, 17.64], [2.72, 4.72, 17.64], [2.71, 1.59, 17.64], [-0.91, 4.73, 18.23], [4.53, 1.58, 18.2], [1.81, 3.16, 18.21], [-0.63, 3.11, 10.7], [0.34, 0.56, 10.74], [3.05, 1.03, 10.73], [-0.9, 6.25, 1.92], [-2.28, 8.61, 1.93], [-4.99, 8.63, 1.93], [1.81, 6.26, 1.94], [0.46, 5.45, 4.15], [-0.9, 7.82, 4.12], [-3.63, 7.82, 4.15], [-2.25, 5.47, 4.13], [-0.9, 9.38, 6.37], [0.46, 7.03, 6.36], [-2.26, 7.03, 6.34], [-3.62, 9.38, 6.36], [0.44, 8.54, 8.62], [1.82, 6.25, 8.62], [-0.97, 6.22, 8.52], [-2.25, 8.62, 8.57], [-2.78, 7.9, 12.76], [-2.7, 4.78, 12.74], [-0.02, 6.4, 12.85], [-3.66, 9.47, 13.29], [1.8, 6.34, 13.31], [-0.96, 7.96, 13.28], [-3.64, 9.46, 15.18], [1.81, 6.32, 15.2], [-0.93, 7.92, 15.18], [-2.74, 7.9, 15.76], [-0.0, 9.46, 15.76], [-0.02, 6.33, 15.74], [-2.73, 7.88, 17.65], [0.01, 9.44, 17.65], [-0.01, 6.3, 17.64], [-3.63, 9.44, 18.24], [1.81, 6.3, 18.2], [-0.91, 7.87, 18.21], [-3.34, 7.84, 10.74], [-2.4, 5.26, 10.73], [0.06, 6.65, 10.82], [4.54, 6.26, 1.92], [3.16, 8.61, 1.92], [0.45, 8.63, 1.93], [7.25, 6.26, 1.94], [5.9, 5.45, 4.15], [4.53, 7.82, 4.13], [1.8, 7.82, 4.15], [3.19, 5.48, 4.14], [4.54, 9.38, 6.35], [5.9, 7.03, 6.36], [3.18, 7.03, 6.36], [1.82, 9.38, 6.36], [5.9, 8.56, 8.59], [7.25, 6.23, 8.61], [4.5, 6.26, 8.58], [3.23, 8.63, 8.57], [2.72, 7.9, 12.78], [2.7, 4.8, 12.72], [5.46, 6.28, 12.72], [1.81, 9.47, 13.29], [7.24, 6.34, 13.3], [4.56, 7.89, 13.2], [1.81, 9.46, 15.18], [7.24, 6.32, 15.19], [4.54, 7.88, 15.13], [2.73, 7.89, 15.74], [5.44, 9.45, 15.74], [5.43, 6.31, 15.75], [2.72, 7.88, 17.64], [5.44, 9.43, 17.64], [5.43, 6.29, 17.64], [1.81, 9.44, 18.24], [7.25, 6.3, 18.2], [4.53, 7.86, 18.21], [2.22, 7.91, 10.79], [3.06, 5.27, 10.73], [5.75, 5.67, 10.72], [0.44, 4.82, 10.3]]}, "run_times": ["search for forms and paths on the learned potential PET-MAD, 15 runs (108 to 142 atoms): 3 to 401 s each on 8 vCPUs (AMD EPYC, Intel Xeon).", "search for forms and paths on the learned potential PET-MAD (142 atoms): 1,289 s on 16 vCPUs (Intel Xeon).", "force constants on the learned potential PET-MAD, from which DFT's optimiser starts, 6 runs (141 to 142 atoms): 44 to 131 s each on 8 vCPUs (AMD EPYC, Intel Xeon).", "r²SCAN relaxations of forms, paths and saddles in the DFT code, 9 runs (141 to 142 atoms): 11 to 82 s each on one H100.", "r²SCAN single point, with a search for lower electronic states, in the DFT code, 10 runs (109 to 142 atoms): 42 to 78 s each on one H100.", "PBEsol stresses of the perfect crystal, for its lattice, in the DFT code (1 atoms): 5 s on 16 vCPUs (AMD EPYC).", "PBEsol single point, with a search for lower electronic states, in the DFT code, 5 runs (109 to 142 atoms): 23 to 34 s each on one H100.", "RPBE stresses of the perfect crystal, for its lattice, in the DFT code (1 atoms): 5 s on 16 vCPUs (AMD EPYC).", "RPBE single point, with a search for lower electronic states, in the DFT code, 5 runs (109 to 142 atoms): 24 to 34 s each on one H100.", "r²SCAN single point, with a search for lower electronic states, in the DFT code, 2 runs (108 to 141 atoms): 47 to 49 s each on one H200.", "PBEsol single point, with a search for lower electronic states, in the DFT code, 2 runs (108 to 141 atoms): 20 to 21 s each on one H200.", "RPBE single point, with a search for lower electronic states, in the DFT code, 2 runs (108 to 141 atoms): 23 to 27 s each on one H200.", "r²SCAN relaxations of forms, paths and saddles in the DFT code, 4 runs (108 to 109 atoms): 287 to 868 s each on 8 vCPUs (AMD EPYC, Intel Xeon).", "r²SCAN single point, with a search for lower electronic states, in the DFT code (108 atoms): 1,091 s on 16 vCPUs (Intel Xeon).", "PBEsol single point, with a search for lower electronic states, in the DFT code (108 atoms): 140 s on 16 vCPUs (AMD EPYC).", "RPBE single point, with a search for lower electronic states, in the DFT code (108 atoms): 421 s on 16 vCPUs (Intel Xeon)."]}